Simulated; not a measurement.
{"formula": "Au2PdGa", "space_group": "P4/mmm", "property": "orbital make-up of the electronic states", "method": {"name": "r²SCAN, with Löwdin's projections of the states", "program": "our DFT code", "known_error": "In our tests on 61 crystals, our DFT code and VASP agreed within 0.05 eV on a centre and 1 point on a share nine times in ten, but another choice of orbitals often changes a share by 10 to 60% of itself, and typically moves a centre by 0.1 eV, or by 0.3 for an early metal's d and 0.7 for a metal's p."}, "notes": ["Our DFT code projects the states on free atoms' orbitals, made orthogonal by Löwdin's method, and our own script averages over energy, so counts and shares are approximate.", "A shell's centre is the mean energy of the middle 80% of its filled states, over all its element's atoms, and its marks are the means around their 10% and 90% points. Its count includes its share of the bonds, so a formally empty shell has one too.", "Energies are from the Fermi level, and states are counted down to −12 eV, or −17 for Ga 4s and Ga 4p. A shell may have gaps between its marks, so its centre is a mean and needn't be a level. Weight in a distant band can pull a mark far out, and the centre too.", "Densities of states are of both spins, and are converged to about 5%, except beside narrow peaks and in dips. Those at the Fermi level are averaged over about 0.1 eV, so beside a steep edge they take in its tail.", "The rest of the states lies in shells that aren't named, such as most elements' outer s, or in no orbital, as between the atoms. Most metals' empty p shells aren't projected on, so their neighbours' counts and shares take in part of that weight.", "These states are calculated without spin–orbit coupling, which would split Au 5d."], "structure": {"cell": {"a": 4.023, "c": 3.993}, "sites": [["Au", "2e", 0, 0.5, 0.5], ["Pd", "1a", 0, 0, 0], ["Ga", "1c", 0.5, 0.5, 0]], "relaxed_in": "r²SCAN", "starting_structure": "a calculated one from the Alexandria database"}, "values": {"filled_shells": {"Au 5d": {"electrons_per_atom": 9.7, "centre_eV": -5.04, "lower_mark_eV": -6.7, "upper_mark_eV": -2.7}, "Pd 4d": {"electrons_per_atom": 9.4, "centre_eV": -3.1, "lower_mark_eV": -5.8, "upper_mark_eV": -1.8}, "Ga 4s": {"electrons_per_atom": 1.4, "centre_eV": -6.85, "lower_mark_eV": -9.7, "upper_mark_eV": -1.7}, "Ga 4p": {"electrons_per_atom": 2.2, "centre_eV": -4.64, "lower_mark_eV": -7.7, "upper_mark_eV": -0.6}}, "states_at_the_fermi_level_per_eV_per_atom": 0.52, "mean_states_per_eV_per_atom_in_ranges_from_the_fermi_level": {"−1.5 to 0 eV": 0.26, "−0.3 to 0 eV": 0.42, "0 to 0.3 eV": 0.48, "0 to 1.5 eV": 0.36}, "shares_at_the_fermi_level_percent": {"Ga 4p": 35, "Pd 4d": 26, "Au 5d": 17, "Ga 4s": 4, "the rest": 18}, "states_at_the_fermi_level_per_eV_per_atom_of_its_element": {"Au 5d": 0.17, "Pd 4d": 0.53, "Ga 4s": 0.092, "Ga 4p": 0.72}}, "ground_state": {"method": "r²SCAN", "program": "our DFT code", "energy_above_hull_meV_per_atom": 98, "magnetic_order": "none"}, "notes_on_the_results": {"notes": ["Within 1.5 eV of the Fermi level the density of states, per eV and atom and averaged over about 0.1 eV, is highest (0.56) at the lower end of that range. Within 1.5 eV of the Fermi level it is lowest (0.094) at −1.00 eV.", "The remaining notes are on the crystal's structure and ground state.", "Another structure of this formula, one from Alexandria in space group Fmmm, lies 50 meV per atom below the crystal."]}, "run_times": {"this_property": ["Our DFT code, r²SCAN single point with density of states (4 atoms, 9×9×9 k-mesh, 4,352-point k-mesh for the density of states): 25 s on 4 vCPUs (Intel Xeon)."]}}